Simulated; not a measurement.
{"formula": "LiScSiO4", "space_group": "Pnma", "property": "Seebeck coefficient against doping and temperature", "of": {"carriers": "holes"}, "method": {"name": "Boltzmann equation at a constant relaxation time, on r²SCAN's bands with spin–orbit coupling", "program": "The DFT code and BoltzTraP2 26.3.1", "known_error": "In our only tests with gaps over 1 eV in r²SCAN, on three oxides and TiCoSb, whose gaps reach 2.2 eV, it fell short of all 14 measured coefficients, typically by a third. Our checks add no k-points between the lines that a note describes, so a value can occasionally be off by several times what they show, above all where many bands cross near an edge, as in a supercell."}, "notes": ["Each mass is that of one parabolic band with as many holes and the same conductivity or Seebeck coefficient.", "While one sign of carrier conducts, the coefficient depends on how the relaxation time changes with energy, and not on its length. The second set of values has scattering in proportion to the density of states, which in doped crystals missed measurements by more, nearly always falling short, and sometimes had the wrong sign.", "Doping only moves the Fermi level in the static crystal's bands, which is crude at 10²¹ per cm³. Phonon drag and polarons are left out, and whether the crystal can be so doped or so heated isn't calculated.", "The remaining notes are on the crystal's structure and ground state.", "The gap in r²SCAN is typically 20 to 30% too narrow, by our tests."], "caution": "Some of these results are doubtful; see the notes after them.", "structure": {"cell": {"a": 10.414, "b": 5.97, "c": 4.807}, "sites": [["Li", "4a", 0, 0, 0], ["Sc", "4c", 0.2256, 0.25, 0.4924], ["Si", "4c", 0.4094, 0.25, 0.9314], ["O", "4c", 0.0528, 0.25, 0.699], ["O", "4c", 0.4004, 0.25, 0.2646], ["O", "8d", 0.1679, 0.5393, 0.2824]], "relaxed_in": "r²SCAN", "starting_structure": "a measured one from the Crystallography Open Database"}, "values": {"net_doping_per_cm3": [1e+18, 1e+19, 1e+20, 1e+21], "seebeck_coefficient_microvolt_per_K": {"300 K": [762, 564, 365, 166], "600 K": [804, 605, 406, 205], "900 K": [827, 629, 430, 230]}, "seebeck_coefficient_with_scattering_by_density_of_states_microvolt_per_K": {"300 K": [774, 576, 378, 186], "600 K": [818, 620, 421, 219], "900 K": [830, 632, 433, 230]}, "seebeck_coefficient_by_axis_microvolt_per_K": {"a": {"300 K": [null, null, null, null], "600 K": [null, null, null, null], "900 K": [null, null, null, null]}, "b": {"300 K": [766, 568, 370, 170], "600 K": [804, 605, 406, 204], "900 K": [821, 623, 424, 222]}, "c": {"300 K": [702, 504, 305, 102], "600 K": [780, 582, 384, 197], "900 K": [882, 684, 487, 304]}}, "conductivity_over_relaxation_time_1e18_per_ohm_m_s": {"300 K": [0.0078, 0.078, 0.78, 7.6], "600 K": [0.0071, 0.071, 0.7, 6.9], "900 K": [0.0063, 0.063, 0.63, 6.1]}, "conductivity_over_relaxation_time_by_axis_1e18_per_ohm_m_s": {"a": {"300 K": [null, null, null, null], "600 K": [null, null, null, null], "900 K": [null, null, null, null]}, "b": {"300 K": [0.021, 0.21, 2.1, 21], "600 K": [0.019, 0.19, 1.9, 19], "900 K": [0.017, 0.17, 1.7, 17]}, "c": {"300 K": [0.0017, 0.017, 0.16, 1.2], "600 K": [0.001, 0.01, 0.099, 0.86], "900 K": [0.00096, 0.0096, 0.096, 0.93]}}, "fermi_level_below_the_valence_band_top_eV": {"300 K": [-0.18, -0.12, -0.06, 0.01], "600 K": [-0.39, -0.27, -0.15, -0.02], "900 K": [-0.62, -0.44, -0.26, -0.07]}, "conductivity_mass_in_electron_masses": {"300 K": [3.6, 3.6, 3.6, 3.7], "600 K": [4.0, 4.0, 4.0, 4.1], "900 K": [4.4, 4.5, 4.5, 4.6]}, "seebeck_mass_in_electron_masses": {"300 K": [8.0, 8.0, 7.9, 7.1], "600 K": [5.5, 5.5, 5.5, 5.0], "900 K": [4.4, 4.4, 4.4, 4.1]}, "highest_power_factor_over_relaxation_time_1e10_W_per_m_K2_s": {"300 K": 21, "600 K": 29, "900 K": 32}, "doping_at_that_power_factor_per_cm3": {"300 K": 9e+20, "600 K": 1e+21, "900 K": 1e+21}, "seebeck_coefficient_at_that_power_factor_microvolt_per_K": {"300 K": 179, "600 K": 205, "900 K": 230}, "gap_of_these_bands_eV": 5.29}, "ground_state": {"method": "r²SCAN", "program": "dft", "energy_above_hull_meV_per_atom": 0, "magnetic_order": "none"}, "notes_on_the_results": {"notes": ["The bands have a gap of 5.29 eV, against a gap of 5.29 eV without spin–orbit coupling.", "Within 0.3 eV of their top, the valence bands have maxima at the zone-boundary point k = (0.5, 0, 0.5) (one valley, shared by 2 bands) and at Γ (one valley). Here k is in the reciprocal axes of the conventional cell. Valleys with a barrier of under 15 meV between them count as one. Where two bands cross, the interpolation can make the crossing look like a valley.", "The sums count the calculated bands' states within 1.2 eV of the band edges, with BoltzTraP2's limit on the Fermi function's argument (fd._FD_XMAX) set to 60. For the second set, our script finds the mean squared velocity at each energy in bins of 0.005 meV, on up to eight randomly shifted k-meshes.", "BoltzTraP2 interpolated the bands from 450 k-points that symmetry leaves distinct, and misses further points near the edges by about 1 meV. The crystal's lattice planes lie up to 10.4 Å apart, so each k-point near a band edge was put on a line of 16 across the zone, at right angles to those planes. As a check, the sums were repeated with lines of half as many, and with a Fourier series that is smoother from one line to the next, each time with other random shifts. That changes the given tables of Seebeck coefficients and conductivities by 2% or less, with a coefficient's size taken as at least 86 μV/K and at most 500. Any that it changes by over 5%, or doesn't give, is null, as is an axis's coefficient wherever its conductivity is. So is any mass or power factor that rests on one, or itself changes by over 10%, or whose best doping isn't settled.", "The values without an axis are for grains of all orientations side by side. It can conduct under 5% as well along a and along c as it does at best, so the coefficient there is of little use.", "The highest power factor is sought among the dopings of 10¹⁷ to 10²¹ per cm³ that give the coefficient the carriers' own sign, and leave the Fermi level within 0.5 eV of the gap. At 600 and 900 K it is still rising at one of those limits."]}, "run_times": {"this_property": ["r²SCAN+SOC single point with band energies, 2 runs (28 atoms, 36 k-points): 29 s (bands at 36 k-points) and 53 s (bands at 100 k-points) on 16 vCPUs (Intel Xeon).", "r²SCAN+SOC single point with band energies, 2 runs (28 atoms, 36 k-points, bands at 174 k-points): 2.7 to 3.8 min each on 16 vCPUs (Intel Xeon).", "BoltzTraP2, band interpolation and Boltzmann transport, 3 runs (28 atoms, 26 bands): from 31 s (250 irreducible k-points) to 35 s (450 irreducible k-points) on 4 vCPUs (AMD EPYC), summing to 1.7 min.", "BoltzTraP2, band interpolation and search for valleys (28 atoms, 26 bands, 108 irreducible k-points): 1 s on 4 vCPUs (AMD EPYC).", "Together these used 2.2 vCPU-hours."]}}